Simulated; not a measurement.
{"formula": "Bi12TiO20", "space_group": "I23", "property": "relaxed structure and ground state", "method": {"name": "optB86b-vdW", "program": "VASP 6.6.1", "in_general": "The crystal is relaxed with density functional theory in VASP, a plane-wave PAW code, using optB86b-vdW, a nonlocal van der Waals functional, with spin. DFT starts from a learned potential's guess (PET-MAD or PET-OMat) where that lies near the starting structure, and from the starting structure too where the guess goes far. A few collinear magnetic orders are tried wherever a moment survives, and the relaxation keeps the starting symmetry unless such an order lowers it. All this is at 0 K, for perfectly ordered crystals, without zero-point energy, spin–orbit coupling or a Hubbard U. VASP gives the energies, forces and stresses, and our own optimiser moves the atoms and the cell, with the stress corrected for the finite cutoff.", "caveats": ["Spin–orbit coupling, which is left out, may narrow this gap. In our tests on 266 insulators with bismuth, pooled over methods from PBE and r²SCAN to hybrids and G₀W₀, it took 0.45 eV off the gap in the median, and up to 1.7."]}, "values": {"volume_Å3_per_atom": 16.03, "density_g_per_cm3": 9.03, "formation_energy_eV_per_atom": -1.516, "band_gap_eV": 2.3, "least_direct_gap_eV": 2.7, "magnetic_order": "none"}, "structure": {"cell": {"a": 10.189}, "sites": [["Bi", "24f", 0.0138, 0.1763, 0.3193], ["Ti", "2a", 0, 0, 0], ["O", "8c", 0.1938, 0.1938, 0.1938], ["O", "8c", 0.3962, 0.3962, 0.3962], ["O", "24f", 0.012, 0.3676, 0.7545]], "relaxed_in": "optB86b-vdW", "starting_structure": "a calculated one from the Materials Project", "before_relaxation": {"space_group": "I23", "cell": {"a": 10.18}, "sites": [["Bi", "24f", 0.0148, 0.1766, 0.3195], ["Ti", "2a", 0, 0, 0], ["O", "8c", 0.1941, 0.1941, 0.1941], ["O", "8c", 0.3961, 0.3961, 0.3961], ["O", "24f", 0.0114, 0.3679, 0.7515]]}}, "notes_on_the_results": {"notes": ["Relaxed Bi₁₂TiO₂₀: space group I23, 33 atoms in the primitive cell, 16.03 Å³ per atom, 9.03 g/cm³", "Neighbours: Bi has 5 O (3 at 2.11 to 2.25 and 2 at 2.59 to 2.61 Å) [2 more O at 3.08 to 3.17 Å]. Ti has 4 O at 1.83 Å [TiO₄ tetrahedron]. O1 has 3 Bi at 2.24 Å. O2 has 1 Ti at 1.83 Å and 3 Bi at 2.61 Å. O3 has 3 Bi (1 at 2.11, 1 at 2.25 and 1 at 2.59 Å, the nearest two 118° apart). The shortest Bi–Bi distance is 3.60 Å and Bi–Ti 3.72 Å.", "Formation energy: −1.516 eV per atom, from rhombohedral Bi (space group R-3m), ω-Ti (space group P6/mmm; optB86b-vdW puts this form 11 meV per atom lower than hcp Ti) and O₂ molecules.", "Magnetism: no moments survive from a start with parallel spins.", "Band gap (optB86b-vdW): 2.30 eV, indirect, from Γ to H. The least direct gap is 2.70 eV, at a point near k = (0.67, 0.07, 0). Spin–orbit coupling, which is left out, may narrow this gap. In our tests on 266 insulators with bismuth, pooled over methods from PBE and r²SCAN to hybrids and G₀W₀, it took 0.45 eV off the gap in the median, and up to 1.7. Here k is in the reciprocal axes of the conventional cell."]}, "run_times": {"this_calculation": ["The learned potential PET-MAD, first guess at the structure, which DFT may not use (33 atoms): 13 s on 4 vCPUs (AMD EPYC).", "VASP, optB86b-vdW single point (33 atoms, 2×2×2 k-mesh, spin-polarised, light settings): 2.0 min on 32 vCPUs (AMD EPYC).", "The learned potential PET-OMat, finite-difference Hessian to precondition DFT's relaxation, 2 runs (33 atoms): 6 s each on 4 vCPUs (AMD EPYC).", "VASP, optB86b-vdW relaxation, 2 runs (33 atoms): 3.8 min (2×2×2 k-mesh, 4 steps) and 8.6 min (32 k-points, 3 steps) on 32 vCPUs (AMD EPYC).", "VASP, optB86b-vdW single point with band energies (33 atoms, 3×3×3 k-mesh, bands at 49 k-points): 11 min on 32 vCPUs (Intel Xeon).", "Together these used 13 vCPU-hours."]}}